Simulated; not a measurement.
{"formula": "RbTlRe2O8", "space_group": "P-3m1", "property": "refractive index and optical absorption", "method": {"name": "r²SCAN+rVV10 by independent particles, moved to HSE06's gap, without excitons, local fields, phonons or spin–orbit coupling", "program": "dft", "known_error": "In our tests on 54 crystals with direct gaps over 1.2 eV, it missed the refractive index measured below the gap by 3% on average, while Abbe numbers were about a quarter too high, and absorption near the edge was often only half the measured."}, "notes": ["If p, d or f levels of Tl and Re form a band edge, spin–orbit coupling mixes them, which can brighten a weak or forbidden transition, though not one that parity forbids.", "The onsets share the error of HSE06's gap. In our tests on 35 oxides of early transition metals to which it gave over 4 eV, HSE06's gap was always wider than the measured one, mostly an edge of absorption, by 1.0 eV on average.", "The remaining notes are on the crystal's structure and ground state.", "The gap in r²SCAN+rVV10 is typically 20 to 30% too narrow, by our tests."], "caution": "Some of these results are doubtful; see the notes after them.", "values": {"refractive_index_at_long_wavelengths": 1.78, "electronic_permittivity": 3.18, "refractive_index_at_589_nm": 1.83, "refractive_index_at_589_nm_by_polarisation": {"across c": 1.83, "along c": 1.82}, "birefringence_at_long_wavelengths": 0.005, "birefringence_at_589_nm": 0.01, "abbe_number": 25, "onset_of_direct_absorption_at_1_per_μm_eV": 4.85, "onset_above_band_gap_eV": 0.09, "onset_of_direct_absorption_at_10_per_μm_eV": 4.86, "direct_absorption_at_589_nm_per_μm": 0, "efficiency_of_an_ideal_solar_cell_0.5_μm_thick_by_direct_absorption_percent": 0.0}, "structure": {"cell": {"a": 6.094, "c": 8.482}, "sites": [["Rb", "1a", 0, 0, 0], ["Tl", "1b", 0, 0, 0.5], ["Re", "2d", "1/3", "2/3", 0.1911], ["O", "2d", "1/3", "2/3", 0.9874], ["O", "6i", 0.1786, 0.8214, 0.2585]], "relaxed_in": "r²SCAN+rVV10", "starting_structure": "a calculated one from the Alexandria database"}, "ground_state": {"method": "r²SCAN+rVV10", "program": "dft", "energy_above_hull_meV_per_atom": 76, "magnetic_order": "none"}, "notes_on_the_results": {"notes": ["Every transition is moved up by 0.75 eV, which makes the least direct gap 4.85 eV, as in HSE06. The band gap in HSE06 is 4.76 eV, and without phonons nothing is absorbed between the two.", "The transition across r²SCAN+rVV10's least direct gap, at L, is weak: its Kane energy 2|p|²/m is 0.75 eV, as a mean over polarisations (0.96 across c and 0.31 along c). The first transition at that point whose mean Kane energy is 1 eV or more lies 1.43 eV higher. But absorption is strong just above that gap, so the transition across the least direct gap doesn't describe the edge.", "Up to 12 eV, the mean ε₂, smoothed by 0.1 eV, has 8 peaks, of which the lowest in energy and the most prominent are 2.2 at 5.0 eV, 7.4 at 6.1 eV, 4.8 at 8.2 eV and 3.9 at 9.5 eV.", "Spin–orbit coupling, which is left out, narrows the least direct gap by 0.15 eV, and may move the onsets by as much.", "The remaining notes are on the crystal's structure and ground state.", "The crystal lies 76 meV per atom above another structure of this formula, one from our own calculations in space group I-4."]}, "run_times": {"this_property": ["HSE06 single point with band energies (12 atoms, 18 k-points, bands at 2 k-points): 18 s on 16 vCPUs (Intel Xeon).", "r²SCAN+rVV10 single point with independent-particle optics (12 atoms, 72 k-points, 112 bands, k·p interpolation between the k-points): 68 s on 4 vCPUs (Intel Xeon).", "r²SCAN+rVV10 single point with independent-particle optics (12 atoms, 72 k-points, 1 k-point for the optics, 37 empty bands): 26 s on 4 vCPUs (Intel Xeon).", "Together these used 11 vCPU-minutes."]}}